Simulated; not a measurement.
{"material": "amorphous Al₂O₃", "defect": "O vacancy", "method": "These results are calculated by density functional theory, in the hybrid HSE06 unless a key names another functional. The film is modelled by 6 periodic cells, with no surface, which were chosen from 8 for a low energy and a wide gap. First the learned potential PET-MAD-S 1.6 quenched them from the melt at about 60 K/ps, with springs to keep hot anions from pairing. r²SCAN then aged each by keeping whichever of over 100 local disturbances lowered it, and r²SCAN+rVV10 relaxed it to zero stress. Plain r²SCAN then relaxed its atoms once more. Each site is a random O atom of a cell. The film only relaxes about the defect, and isn't melted or annealed with it. The search can move the defect by a bond or more, and to another place at each charge. Our plane-wave PAW DFT code relaxed each charge at fixed volume and spin, first in r²SCAN (500 eV) from distorted starts and from the neighbouring charges' structures, and then in HSE06 (450 eV) from the best of those, at the k-point (¼, ¼, ¼), with Γ too for the band edges. Spin–orbit coupling and zero-point motion are left out. Charged cells have Kumagai and Oba's correction, and vertical levels that of Gake et al., both in our own code, with the film's dielectric constants from perturbation theory in r²SCAN, at Γ in one to three of its cells.", "known_error": "In our tests, mostly on vacancies, H and main-group guests in oxides and nitrides, a site's thermodynamic level in HSE06 moved by 0.05 eV in VASP at the same structures (root mean square), by 0.2 in a cell four times as large, and by 0.2 with 60% more starts, which moved a mean of six sites by 0.1. Most hardly moved, and a few by 1 eV or more. Those starts moved HSE06's vertical levels by 0.4 eV, and formation energies in both HSE06 and r²SCAN by 0.2, apart from two sites in Si₃N₄. Where we compared them, HSE06's gaps of such cells lay from about 1.5 eV under measured ones (SiO₂ and AlN) to about 1 over (Nb₂O₅), so whether a level near an edge is in a real film's gap isn't settled.", "check_against_measurements": "In HSE06, eleven vertical levels in amorphous oxides were 0.9 eV from measured absorption, photoemission and detrapping energies (root mean square), which misses our bar of 0.6, though an absorption also has the attraction that these leave out. The error in a change was 1.2 eV, against 2.1 for predicting none. HSE06's thermodynamic levels in two silicate glasses failed against redox potentials in melts: under 80% of pairs were in order, and changes were worse than predicting none. A melt compensates each charge and these cells don't, and the errors follow the defect's charge, by about 1 eV for each unit.", "definitions": "A level is the Fermi level at which two relaxed charges are equal in energy, whatever barrier lies between them. A vertical level keeps the atoms of its first charge, and has no attraction between electron and hole. Each method's edges are its own highest filled and lowest empty levels of the same cell with nothing added. They can be tail states, and they and the film's own traps can lie on the miscoordinated atoms that a fast quench leaves. U is the level at which a charge gains an electron less that at which it loses one. It is given only at sites where every carrier is on or beside the defect, so its mean needn't be the difference of the mean levels. A carrier counts as spread if under about half of it lies in a sphere of 15 atoms' volume. So small a cell can't hold a shallow, hydrogen-like state. A state with no unpaired electron is spin-restricted. Each method has its own state of each charge, which is the lowest that it found, except that one with a spread carrier has to be 0.7 eV lower to count, and one with a carrier trapped elsewhere 0.5 eV. Charges that weren't tried can be lower, as the film itself can trap further carriers. A bond is any contact within 0.45 Å of the covalent radii's sum that no third atom bridges at over 80°. Formation energies have the Fermi level at the method's own valence edge, and exchange atoms with O₂ molecules. They leave out what the glass itself gained, where undoing the defect shows a gain. That as first relaxed is of the vacancy where it was made, with no search. An atom's spin or share is that in its Voronoi cell.", "charges_tried": ["+2", "+1", "0", "−1", "−2"], "site": "3 of 12", "place_angstrom": [2.33, 3.29, 8.04], "bonds_of_the_O_that_was_there_in_r2scan": "Al at 1.76, Al at 1.77, Al at 1.85 Å", "the_host_cells_atoms_by_number_of_bonds_in_r2scan": {"Al": {"4": 24, "5": 19, "6": 1}, "O": {"2": 4, "3": 59, "4": 3}}, "structure_before_relaxing_made_from_the_r2scan_host": {"lattice_angstrom": [[10.36, -0.039, 0.271], [-0.034, 10.699, -0.003], [0.277, 0.0, 10.578]], "positions_angstrom": {"Al1": [6.64, 3.49, 2.89], "Al2": [4.87, 0.6, 7.61], "Al3": [2.27, 4.06, 1.76], "Al4": [3.29, 3.56, 9.6], "Al5": [0.26, 8.84, 6.88], "Al6": [3.86, 2.22, 3.16], "Al7": [3.17, 7.87, 3.93], "Al8": [5.97, -0.2, 2.23], "Al9": [10.06, 8.43, 10.14], "Al10": [8.07, 2.17, 9.55], "Al11": [4.71, -0.04, 4.65], "Al12": [8.14, 10.13, 8.16], "Al13": [0.46, 6.26, 5.13], "Al14": [3.46, 5.35, 4.43], "Al15": [5.37, 5.02, 0.51], "Al16": [1.55, 4.8, 7.58], "Al17": [7.13, 4.72, 5.48], "Al18": [10.1, 0.79, 10.67], "Al19": [1.89, 7.46, 0.78], "Al20": [8.29, 7.27, 4.02], "Al21": [7.85, 9.95, 4.78], "Al22": [5.95, 6.98, 3.01], "Al23": [2.87, 0.37, 9.79], "Al24": [0.23, 5.87, 2.11], "Al25": [1.54, 1.74, 7.71], "Al26": [4.91, 2.13, 0.48], "Al27": [2.73, 7.64, 8.69], "Al28": [7.89, 6.03, 0.9], "Al29": [6.01, 8.45, 6.64], "Al30": [8.56, 1.35, 2.71], "Al31": [9.77, 3.57, 4.16], "Al32": [2.48, 9.98, 6.29], "Al33": [5.62, 10.11, 9.77], "Al34": [0.95, 1.42, 2.79], "Al35": [4.57, 7.96, 0.97], "Al36": [2.71, 10.08, 2.18], "Al37": [9.54, 3.67, 7.27], "Al38": [4.51, 5.61, 7.4], "Al39": [10.14, 9.27, 2.44], "Al40": [4.81, 3.06, 5.75], "Al41": [7.15, 7.49, 9.43], "Al42": [9.93, 0.85, 5.75], "Al43": [10.46, 4.06, 10.46], "Al44": [6.22, 3.58, 8.28], "O45": [9.73, 6.1, 3.99], "O46": [8.01, 3.18, 8.09], "O47": [0.76, 10.31, 5.93], "O48": [9.71, 9.16, 8.56], "O49": [5.12, 10.07, 6.33], "O50": [7.03, 6.0, 4.34], "O51": [5.39, 2.39, 2.24], "O52": [5.5, 8.72, 2.36], "O53": [8.98, 8.91, 3.73], "O54": [2.1, 6.56, 4.51], "O55": [1.24, 0.91, 9.28], "O56": [1.8, 3.81, 10.6], "O57": [6.08, 3.57, 4.6], "O58": [1.96, 5.85, 1.54], "O59": [8.75, 4.0, 5.64], "O60": [3.99, 3.88, 0.65], "O61": [2.33, 10.07, 0.54], "O62": [8.89, 0.64, 4.27], "O63": [9.52, 5.29, 1.0], "O64": [4.83, 7.33, 7.3], "O65": [8.72, 0.54, 9.47], "O66": [9.81, 9.76, 0.74], "O67": [3.24, 9.4, 4.8], "O68": [7.5, 0.5, 1.72], "O69": [6.82, 5.84, 10.0], "O70": [4.52, 6.76, 4.11], "O71": [0.61, 4.18, 2.72], "O72": [6.48, 0.24, 8.48], "O73": [6.27, 4.9, 6.99], "O74": [6.35, -0.06, 4.04], "O75": [3.4, 4.04, 3.31], "O76": [10.36, 2.04, 7.15], "O77": [5.26, 6.37, 12.15], "O78": [8.5, 10.51, 6.46], "O79": [2.94, 0.8, 7.09], "O80": [3.82, 1.87, 9.85], "O81": [7.62, 7.09, 2.31], "O82": [2.41, 2.12, 2.14], "O83": [4.13, 1.72, 4.85], "O84": [1.13, 10.33, 2.92], "O85": [2.72, 6.01, 7.96], "O86": [10.08, 7.45, 6.29], "O87": [6.79, 4.61, 1.56], "O88": [3.88, 4.59, 5.97], "O89": [6.04, 8.53, 10.32], "O90": [5.19, 0.34, 0.63], "O91": [4.09, 0.24, 2.92], "O92": [7.08, 8.35, 5.21], "O93": [0.41, 2.14, 4.32], "O94": [2.04, 8.68, 7.39], "O95": [2.98, 8.29, 2.2], "O96": [10.09, 1.34, 1.84], "O97": [8.33, 3.04, 3.17], "O98": [6.45, 2.78, 9.97], "O99": [4.09, 10.17, 8.88], "O100": [7.21, 8.49, 7.98], "O101": [10.36, 4.52, 8.72], "O102": [8.67, 7.4, 10.3], "O103": [3.35, 7.56, -0.3], "O104": [0.7, 4.76, 6.04], "O105": [5.34, 2.32, 7.24], "O106": [1.25, 7.65, 9.76], "O107": [4.68, 4.48, 8.83], "O108": [9.48, 2.62, 10.47], "O109": [10.73, 7.66, 2.03]}}, "gap_in_hse06_ev": 5.53, "gap_in_r2scan_ev": 4.41, "levels": [{"charges": "+2/+1", "above_valence_edge_in_hse06_ev": 4.39, "below_conduction_edge_in_hse06_ev": 1.14, "above_valence_edge_in_r2scan_ev": 3.35}, {"charges": "+1/0", "above_valence_edge_in_hse06_ev": 3.72, "below_conduction_edge_in_hse06_ev": 1.81, "above_valence_edge_in_r2scan_ev": 2.92}, {"charges": "0/−1", "above_valence_edge_in_hse06_ev": 5.98, "below_conduction_edge_in_hse06_ev": -0.46, "above_valence_edge_in_r2scan_ev": 5.0, "notes_on_hse06": ["Here it lies above the conduction edge, so charge −1 is at best metastable."]}, {"charges": "−1/−2", "above_valence_edge_in_hse06_ev": 5.46, "below_conduction_edge_in_hse06_ev": 0.07, "above_valence_edge_in_r2scan_ev": 4.7, "notes_on_hse06": ["Here neither charge is the lowest anywhere in the gap."]}, {"charges": "+2/0", "above_valence_edge_in_hse06_ev": 4.05, "below_conduction_edge_in_hse06_ev": 1.47, "above_valence_edge_in_r2scan_ev": 3.13}, {"charges": "0/−2", "above_valence_edge_in_hse06_ev": 5.72, "below_conduction_edge_in_hse06_ev": -0.19, "above_valence_edge_in_r2scan_ev": 4.85, "notes_on_hse06": ["Here it lies above the conduction edge, so charge −2 is at best metastable."]}], "vertical_levels": [{"from_charge": "+1", "to_charge": "+2", "above_valence_edge_in_hse06_ev": 1.56, "below_conduction_edge_in_hse06_ev": 3.97}, {"from_charge": "+1", "to_charge": "0", "above_valence_edge_in_hse06_ev": 5.44, "below_conduction_edge_in_hse06_ev": 0.08}, {"from_charge": "0", "to_charge": "+1", "above_valence_edge_in_hse06_ev": 1.78, "below_conduction_edge_in_hse06_ev": 3.75}, {"from_charge": "−1", "to_charge": "0", "above_valence_edge_in_hse06_ev": 3.86, "below_conduction_edge_in_hse06_ev": 1.67}, {"from_charge": "−1", "to_charge": "−2", "above_valence_edge_in_hse06_ev": 6.91, "below_conduction_edge_in_hse06_ev": -1.38, "notes_on_hse06": ["Here it lies within the conduction band."]}, {"from_charge": "−2", "to_charge": "−1", "above_valence_edge_in_hse06_ev": 3.86, "below_conduction_edge_in_hse06_ev": 1.66}], "u_by_charge_in_hse06_ev": {"+1": -0.67, "0": 2.27, "−1": -0.53}, "neutral_formation_energy_as_first_relaxed_in_hse06_ev": 6.49, "neutral_formation_energy_as_first_relaxed_in_r2scan_ev": 6.8, "gained_by_the_glass_itself_in_hse06_ev": 0.37, "gained_by_the_glass_itself_in_r2scan_ev": 0.28, "states_in_hse06": [{"charge": "+2", "unpaired_electrons": 0, "lowest_of_the_charges_tried_at_fermi_levels": "below 4.05 eV", "formation_energy_in_hse06_ev": -2.04, "formation_energy_in_r2scan_ev": 0.11, "correction_included_in_hse06_ev": 0.22, "O_atoms_that_moved_over_1.2_angstrom_and_may_have_moved_the_defect": 3, "unpaired_electrons_tried_in_either_method": [0], "starts": {"HSE06": 1, "r²SCAN": 15}, "largest_force_ev_per_angstrom": 0.015, "relaxed_positions_of_atoms_that_moved_over_0.15_angstrom": {"Al2": [5.28, 0.66, 7.52], "Al5": [0.33, 9.15, 6.99], "Al8": [5.79, -0.01, 2.26], "Al9": [9.93, 8.21, 10.33], "Al11": [4.38, 0.16, 4.62], "Al12": [8.34, 9.9, 8.23], "Al13": [0.54, 6.37, 5.23], "Al15": [5.33, 5.16, 0.4], "Al16": [1.6, 4.6, 7.53], "Al17": [7.26, 4.73, 5.6], "Al19": [1.81, 7.3, 0.84], "Al20": [8.41, 7.39, 4.36], "Al21": [7.56, 10.0, 4.17], "Al22": [5.77, 7.32, 2.79], "Al24": [0.25, 5.82, 2.28], "Al25": [1.27, 1.54, 7.76], "Al27": [2.42, 7.38, 8.78], "Al28": [7.95, 6.02, 1.3], "Al29": [6.63, 7.63, 6.5], "Al30": [8.53, 1.36, 2.92], "Al32": [2.9, 9.7, 6.5], "Al35": [4.36, 8.17, 0.74], "Al40": [4.98, 3.24, 5.79], "Al41": [7.02, 7.33, 9.43], "Al42": [9.74, 1.01, 5.84], "Al44": [6.24, 3.76, 8.4], "O46": [8.03, 3.38, 8.16], "O47": [1.52, 10.83, 6.66], "O48": [9.79, 8.94, 8.77], "O49": [4.44, 10.48, 6.31], "O50": [7.7, 6.38, 5.71], "O52": [5.34, 8.92, 2.16], "O55": [2.26, 3.0, 8.01], "O57": [6.12, 3.97, 4.46], "O59": [8.75, 3.81, 5.64], "O61": [2.96, 9.89, 0.49], "O62": [8.48, 0.78, 4.62], "O63": [9.52, 5.24, 1.16], "O64": [5.05, 7.15, 7.04], "O67": [3.09, 9.35, 4.72], "O68": [7.57, 0.08, 2.3], "O69": [6.52, 5.65, 9.54], "O72": [6.7, -0.03, 8.26], "O73": [6.07, 4.65, 6.86], "O74": [5.99, 0.01, 4.08], "O75": [3.48, 4.12, 3.18], "O76": [10.2, 2.11, 7.21], "O77": [5.37, 6.63, 11.89], "O78": [9.31, 10.27, 6.77], "O79": [1.3, 0.78, 9.4], "O80": [3.75, 1.89, 10.13], "O81": [7.46, 6.82, 2.85], "O83": [4.14, 1.98, 4.82], "O84": [1.15, 10.34, 2.76], "O86": [10.45, 7.84, 6.12], "O89": [5.88, 8.54, 10.08], "O90": [5.5, 0.47, 0.54], "O91": [3.93, 0.4, 2.86], "O92": [7.02, 8.55, 5.04], "O93": [0.27, 2.0, 4.28], "O94": [2.11, 8.61, 7.58], "O96": [9.97, 1.26, 1.92], "O99": [4.21, 10.57, 8.75], "O100": [7.47, 8.2, 7.96], "O102": [8.39, 7.31, 10.63], "O103": [3.17, 7.41, -0.35], "O105": [5.51, 2.32, 7.21], "O106": [1.05, 7.32, 9.89], "O107": [4.51, 4.34, 8.7]}}, {"charge": "+1", "unpaired_electrons": 1, "carriers": "on or beside the defect", "formation_energy_in_hse06_ev": 2.35, "formation_energy_in_r2scan_ev": 3.46, "correction_included_in_hse06_ev": -0.02, "O_atoms_that_moved_over_1.2_angstrom_and_may_have_moved_the_defect": 3, "atoms_with_most_spin": [{"atom": "Al25", "spin": 0.46, "from_where_the_vacancy_was_made_angstrom": 1.9, "bonds": "O at 1.77, O at 1.77, O at 1.80 Å"}, {"atom": "Al32", "spin": 0.11, "from_where_the_vacancy_was_made_angstrom": 4.5, "bonds": "O at 1.77, O at 1.78, O at 1.80, O at 1.82 Å"}], "unpaired_electrons_tried_in_either_method": [1], "starts": {"HSE06": 2, "r²SCAN": 29}, "largest_force_ev_per_angstrom": 0.012, "relaxed_positions_of_atoms_that_moved_over_0.15_angstrom": {"Al5": [0.09, 9.03, 6.76], "Al6": [3.89, 2.37, 3.13], "Al9": [9.9, 8.31, 10.22], "Al11": [4.57, 0.13, 4.61], "Al12": [8.16, 9.92, 8.17], "Al17": [7.29, 4.63, 5.59], "Al18": [9.98, 0.72, 10.73], "Al20": [8.5, 7.35, 4.46], "Al22": [5.88, 7.29, 2.89], "Al25": [1.39, 1.66, 7.8], "Al27": [2.46, 7.59, 8.71], "Al28": [7.99, 6.02, 1.31], "Al29": [6.63, 7.49, 6.54], "Al32": [2.59, 9.86, 6.26], "Al35": [4.47, 8.03, 0.83], "Al38": [4.38, 5.52, 7.37], "Al40": [4.99, 3.22, 5.81], "Al41": [7.04, 7.29, 9.47], "O47": [0.92, 10.45, 5.96], "O48": [9.71, 9.02, 8.63], "O49": [4.25, 10.5, 6.3], "O50": [7.69, 6.27, 5.72], "O52": [5.51, 8.86, 2.19], "O55": [2.22, 3.2, 8.08], "O57": [6.15, 3.91, 4.43], "O59": [8.8, 3.76, 5.64], "O62": [8.73, 0.78, 4.46], "O63": [9.56, 5.27, 1.15], "O64": [5.05, 7.07, 7.08], "O67": [3.13, 9.36, 4.59], "O69": [6.54, 5.62, 9.58], "O72": [6.5, -0.08, 8.27], "O73": [6.07, 4.53, 6.83], "O75": [3.48, 4.13, 3.19], "O77": [5.44, 6.52, 11.98], "O78": [8.77, 10.21, 6.51], "O79": [1.15, 0.86, 9.39], "O80": [3.72, 1.89, 10.01], "O81": [7.55, 6.76, 2.9], "O83": [4.24, 1.95, 4.8], "O86": [10.08, 7.68, 5.96], "O89": [5.94, 8.48, 10.16], "O99": [4.05, 10.38, 8.85], "O100": [7.43, 8.15, 7.99], "O102": [8.44, 7.3, 10.61], "O103": [3.21, 7.58, -0.38], "O104": [0.59, 4.85, 6.16], "O106": [1.08, 7.52, 9.84], "O107": [4.51, 4.35, 8.71]}}, {"charge": "0", "unpaired_electrons": 0, "carriers": "on or beside the defect", "lowest_of_the_charges_tried_at_fermi_levels": "above 4.05 eV", "formation_energy_in_hse06_ev": 6.07, "formation_energy_in_r2scan_ev": 6.38, "O_atoms_that_moved_over_1.2_angstrom_and_may_have_moved_the_defect": 3, "shortest_new_or_shortened_unbridged_contacts_between_the_films_cations": ["Al25–Al32 at 2.66 Å"], "other_minima": [{"uncorrected_energy_over_this_in_hse06_ev": 0.79, "unpaired_electrons": 0}], "unpaired_electrons_tried_in_either_method": [0, 2], "starts": {"HSE06": 2, "r²SCAN": 48}, "largest_force_ev_per_angstrom": 0.044, "relaxed_positions_of_atoms_that_moved_over_0.15_angstrom": {"Al8": [5.93, -0.02, 2.24], "Al9": [9.92, 8.36, 10.2], "Al11": [4.57, 0.12, 4.61], "Al12": [8.16, 9.97, 8.12], "Al17": [7.3, 4.63, 5.61], "Al20": [8.45, 7.34, 4.4], "Al22": [5.86, 7.34, 2.93], "Al25": [1.55, 1.58, 7.69], "Al27": [2.52, 7.6, 8.71], "Al28": [7.96, 6.04, 1.25], "Al29": [6.61, 7.53, 6.52], "Al32": [2.54, 10.19, 6.39], "Al35": [4.45, 8.07, 0.87], "Al36": [2.75, 10.0, 2.35], "Al38": [4.4, 5.5, 7.39], "Al40": [4.98, 3.22, 5.81], "Al41": [7.04, 7.36, 9.46], "O49": [4.4, 10.35, 6.28], "O50": [7.65, 6.28, 5.69], "O52": [5.48, 8.91, 2.22], "O55": [2.24, 3.21, 8.08], "O57": [6.16, 3.91, 4.44], "O59": [8.81, 3.75, 5.64], "O61": [2.55, 10.01, 0.63], "O62": [8.8, 0.74, 4.33], "O64": [5.07, 7.05, 7.12], "O67": [3.09, 9.49, 4.53], "O69": [6.55, 5.71, 9.65], "O72": [6.52, -0.02, 8.33], "O73": [6.08, 4.51, 6.84], "O75": [3.47, 4.15, 3.21], "O77": [5.4, 6.56, 12.04], "O79": [1.21, 0.87, 9.39], "O80": [3.73, 1.9, 10.02], "O81": [7.53, 6.78, 2.85], "O83": [4.23, 1.94, 4.81], "O86": [10.09, 7.56, 6.1], "O89": [5.94, 8.52, 10.2], "O91": [4.08, 0.4, 2.87], "O92": [6.96, 8.44, 5.05], "O99": [4.07, 10.36, 8.88], "O100": [7.41, 8.19, 7.96], "O102": [8.46, 7.35, 10.58], "O106": [1.11, 7.57, 9.82], "O107": [4.54, 4.34, 8.73]}}, {"charge": "−1", "unpaired_electrons": 1, "carriers": "on or beside the defect", "formation_energy_in_hse06_ev": 12.05, "formation_energy_in_r2scan_ev": 11.38, "correction_included_in_hse06_ev": 0.25, "O_atoms_that_moved_over_1.2_angstrom_and_may_have_moved_the_defect": 2, "shortest_new_or_shortened_unbridged_contacts_between_the_films_cations": ["Al25–Al32 at 2.68 Å"], "atoms_with_most_spin": [{"atom": "Al32", "spin": 0.21, "from_where_the_vacancy_was_made_angstrom": 4.0, "bonds": "O at 1.85, O at 1.85, O at 1.97, Al at 2.68, Al at 2.84 Å"}, {"atom": "Al25", "spin": 0.19, "from_where_the_vacancy_was_made_angstrom": 1.8, "bonds": "O at 1.81, O at 1.81, O at 1.83, Al at 2.68 Å"}, {"atom": "Al2", "spin": 0.16, "from_where_the_vacancy_was_made_angstrom": 3.9, "bonds": "O at 1.77, O at 1.83, O at 1.84, O at 1.84, Al at 2.84 Å"}], "unpaired_electrons_tried_in_either_method": [1], "starts": {"HSE06": 1, "r²SCAN": 33}, "largest_force_ev_per_angstrom": 0.01, "relaxed_positions_of_atoms_that_moved_over_0.15_angstrom": {"Al2": [5.07, 0.47, 7.46], "Al29": [6.17, 8.32, 6.62], "Al32": [2.52, 10.29, 6.45], "O49": [5.5, 9.94, 6.27], "O55": [2.31, 3.26, 8.05], "O64": [4.98, 7.24, 7.27], "O79": [1.21, 1.01, 9.42], "O86": [10.2, 7.42, 6.4], "O92": [7.21, 8.25, 5.18], "O94": [2.11, 8.79, 7.46]}}, {"charge": "−2", "unpaired_electrons": 0, "carriers": "on or beside the defect", "formation_energy_in_hse06_ev": 17.5, "formation_energy_in_r2scan_ev": 16.08, "correction_included_in_hse06_ev": 0.86, "O_atoms_that_moved_over_1.2_angstrom_and_may_have_moved_the_defect": 2, "shortest_new_or_shortened_unbridged_contacts_between_the_films_cations": ["Al25–Al32 at 2.61 Å", "Al2–Al32 at 2.65 Å"], "unpaired_electrons_tried_in_either_method": [0], "starts": {"HSE06": 1, "r²SCAN": 19}, "largest_force_ev_per_angstrom": 0.038, "relaxed_positions_of_atoms_that_moved_over_0.15_angstrom": {"Al2": [5.11, 0.42, 7.39], "Al5": [0.45, 8.95, 6.88], "Al11": [4.62, -0.12, 4.87], "Al18": [10.02, 0.82, 10.8], "Al23": [2.83, 0.41, 9.64], "Al25": [1.42, 1.7, 7.89], "Al29": [6.24, 8.26, 6.65], "Al30": [8.47, 1.31, 2.84], "Al32": [2.62, 10.46, 6.67], "O49": [5.74, 9.89, 6.29], "O55": [2.28, 3.3, 8.08], "O61": [2.46, 10.05, 0.42], "O62": [8.76, 0.71, 4.43], "O64": [5.02, 7.22, 7.29], "O67": [3.36, 9.28, 4.77], "O78": [8.62, 10.41, 6.52], "O79": [1.14, 1.13, 9.59], "O86": [10.32, 7.49, 6.41], "O92": [7.27, 8.19, 5.21], "O94": [2.16, 8.85, 7.51], "O96": [10.0, 1.31, 1.97], "O99": [4.17, 10.28, 8.77], "O100": [7.39, 8.4, 8.01], "O108": [9.38, 2.67, 10.58]}}]}